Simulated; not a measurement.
{"formula": "Ba2Sr3Ca3", "space_group": "Pmmm", "property": "electric field gradients and quadrupole couplings", "method": {"name": "r²SCAN", "program": "dft", "known_error": "In our tests on 74 crystals, 83 quadrupole couplings of various elements lay typically 10% from the measured ones, and within 25% four times in five, though small ones can be far off."}, "notes": ["The gradients are for atoms at rest. Vzz is the tensor's principal value of largest size. A coupling is the size of eQVzz/h, for the isotope's tabulated quadrupole moment Q (Stone, IAEA, INDC(NDS)-0833, 2021). A site's number counts its element's sites in the structure's order."], "structure": {"cell": {"a": 6.005, "b": 6, "c": 11.927}, "sites": [["Ba", "2q", 0, 0, 0.2556], ["Sr", "1e", 0, 0.5, 0], ["Sr", "2t", 0.5, 0.5, 0.2579], ["Ca", "1b", 0.5, 0, 0], ["Ca", "1d", 0.5, 0, 0.5], ["Ca", "1g", 0, 0.5, 0.5]], "relaxed_in": "r²SCAN", "starting_structure": "a calculated one from the Alexandria database"}, "values": {"sites": {"Ba": {"Vzz_1e21_V_per_m2": -1.04, "asymmetry": 0.79, "Vzz_axis": "along c", "isotope": "137Ba", "quadrupole_coupling_size_MHz": 5.91, "highest_NQR_line_MHz": 3.24}, "Sr1": {"Vzz_1e21_V_per_m2": -1.1, "asymmetry": 0.51, "isotope": "87Sr", "quadrupole_coupling_size_MHz": 8.08, "highest_NQR_line_MHz": 1.32}, "Sr2": {"Vzz_1e21_V_per_m2": -1.33, "asymmetry": 0.02, "isotope": "87Sr", "quadrupole_coupling_size_MHz": 9.83, "highest_NQR_line_MHz": 1.64}, "Ca1": {"Vzz_1e21_V_per_m2": 0.2, "asymmetry": 0.18, "isotope": "43Ca", "quadrupole_coupling_size_MHz": 0.199, "highest_NQR_line_MHz": 0.042}, "Ca2": {"Vzz_1e21_V_per_m2": -0.4, "asymmetry": 0.79, "isotope": "43Ca", "quadrupole_coupling_size_MHz": 0.399, "highest_NQR_line_MHz": 0.08}, "Ca3": {"Vzz_1e21_V_per_m2": -0.34, "asymmetry": 0.55, "isotope": "43Ca", "quadrupole_coupling_size_MHz": 0.334, "highest_NQR_line_MHz": 0.069}}}, "ground_state": {"method": "r²SCAN", "program": "dft", "energy_above_hull_meV_per_atom": 43, "magnetic_order": "none"}, "notes_on_the_results": {"notes": ["At Sr1, Sr2, Ca1, Ca2 and Ca3, a coarser mesh of k-points may change the gradient by up to a quarter, or by 0.04 × 10²¹ V/m² where it is small."]}, "run_times": {"this_property": ["r²SCAN single point with electric field gradients, 2 runs (8 atoms): 11 s (448 k-points) and 17 s (900 k-points) on 16 vCPUs (AMD EPYC)."]}}